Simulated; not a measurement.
{"formula": "K2FeGe3Se8", "space_group": "P2_1", "property": "a calculation that gave no result", "of": "relaxed structure and ground state", "method": {"name": "BEEF-vdW", "program": "VASP 6.6.1", "in_general": "The crystal is relaxed with density functional theory in VASP, a plane-wave PAW code, using BEEF-vdW, a nonlocal van der Waals functional that was trained on molecules, solids and surfaces, with spin. DFT starts from a learned potential's guess (PET-MAD or PET-OMat) where that lies near the starting structure, and from the starting structure too where the guess goes far. A few collinear magnetic orders are tried wherever a moment survives, and the relaxation keeps the starting symmetry unless such an order lowers it. All this is at 0 K, for perfectly ordered crystals, without zero-point energy, spin–orbit coupling or a Hubbard U. VASP gives the energies, forces and stresses, and our own optimiser moves the atoms and the cell, with the stress corrected for the finite cutoff."}, "notes": ["Its times may leave out other runs that it had begun."], "structure": {"relaxed_in": null, "starting_structure": "a calculated one from the Materials Project", "before_relaxation": {"space_group": "P2_1", "cell": {"a": 7.582, "b": 12.625, "c": 17.846, "beta": 95.96}, "sites": [["K", "2a", 0.2229, 0, 0.0796], ["K", "2a", 0.2371, 0.6272, 0.5769], ["K", "2a", 0.2416, 0.6771, 0.2055], ["K", "2a", 0.258, 0.961, 0.6949], ["Fe", "2a", 0.0072, 0.3177, 0.0915], ["Fe", "2a", 0.4475, 0.8212, 0.3933], ["Ge", "2a", 0.0466, 0.2978, 0.5969], ["Ge", "2a", 0.2521, 0.2724, 0.9267], ["Ge", "2a", 0.2663, 0.2475, 0.2649], ["Ge", "2a", 0.2718, 0.3609, 0.4273], ["Ge", "2a", 0.3112, 0.3852, 0.7688], ["Ge", "2a", 0.4876, 0.8374, 0.8935], ["Se", "2a", 0.0084, 0.8927, 0.5247], ["Se", "2a", 0.0278, 0.1772, 0.1863], ["Se", "2a", 0.0289, 0.7333, 0.034], ["Se", "2a", 0.0569, 0.4449, 0.6875], ["Se", "2a", 0.2132, 0.6924, 0.3937], ["Se", "2a", 0.2235, 0.943, 0.8922], ["Se", "2a", 0.2246, 0.4322, 0.2998], ["Se", "2a", 0.2452, 0.4403, 0.0973], ["Se", "2a", 0.2774, 0.1991, 0.8014], ["Se", "2a", 0.2897, 0.4571, 0.894], ["Se", "2a", 0.2993, 0.1762, 0.3925], ["Se", "2a", 0.3161, 0.1976, 0.6], ["Se", "2a", 0.4106, 0.922, 0.2736], ["Se", "2a", 0.4441, 0.7281, 0.7779], ["Se", "2a", 0.4829, 0.9402, 0.5033], ["Se", "2a", 0.4987, 0.2022, 0.0069]]}}, "notes_on_the_results": {"notes": ["It was stopped before it finished."]}, "run_times": {"this_calculation": ["The learned potential PET-OMat, first guess at the structure, which DFT may not use (56 atoms): 21 s on 4 vCPUs (AMD EPYC).", "VASP, BEEF-vdW single point, 12 runs (56 atoms): from 9.3 min (6 k-points, light settings) to 2.0 h (16 k-points, spin-polarised) on 32 vCPUs, summing to 8.9 h.", "The learned potential PET-OMat, finite-difference Hessian to precondition DFT's relaxation, 2 runs (56 atoms): 33 to 35 s each on 4 vCPUs (AMD EPYC).", "VASP, BEEF-vdW relaxation, 2 runs (56 atoms, spin-polarised): 2.3 h (4 k-points, 5 steps) and 4.1 h (16 k-points, 4 steps) on 32 vCPUs (AMD EPYC).", "VASP, BEEF-vdW single point with band energies, unfinished (56 atoms, 16 k-points, spin-polarised): 10 h on 32 vCPUs (AMD EPYC).", "Together these used 813 vCPU-hours."]}}